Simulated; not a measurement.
{"series": "The A step (close-packed, with a square microfacet) on Ni(111)", "what_changes": "the terraces' width", "about": "These values are gathered from the members' own records, and the series may have further members that aren't given here. A pair of members is compared in the methods that have both. The methods disagree on it if two put it in opposite orders, each by more than any stated margin, and it's otherwise too close to tell if one is within that margin. Signs are counted likewise. A percentage is null where the mean size is within the margin. Agreement between methods doesn't show that they're right.", "quantities": [{"quantity": "the step's energy, in meV/Å", "methods_and_checks": ["Single points in VASP on PBEsol's structures, each stretched to the method's own bulk lattice, at 0 K and with no reconstruction. The slabs are about 18 Å thick, with 0.3 eV of smearing. The method missed our check against 13 measured step energies: r²SCAN+rVV10 was within 20% on Cu, Ag, Pt and Pb, but far off on TiN(111) and Nb(110). Its dipoles were 28% and 76% under two measured ones."], "members": [{"member": "5.7 Å, on (112)", "r²SCAN+rVV10": 193.5, "PBEsol": 183.5, "RPBE": 144.6, "LDA": 195.2}, {"member": "7.8 Å, on (335)", "r²SCAN+rVV10": 192.5, "PBEsol": 181.8, "RPBE": 143.4, "LDA": 193.4}, {"member": "9.9 Å, on (223)", "r²SCAN+rVV10": 192.8, "PBEsol": 181.5, "RPBE": 142.9, "LDA": 193.5}, {"member": "12.0 Å, on (557)", "r²SCAN+rVV10": 191.9, "PBEsol": 180.9, "RPBE": 142.7, "LDA": 192.7}], "agreement": {"margin": 3.0, "all methods": {"on_each_member's_sign": {"agree": 4, "disagree": 0}, "on_each_pair's_order": {"agree": 0, "disagree": 0, "too_close_to_tell": 6}}, "PBEsol against r²SCAN+rVV10": {"on_each_member's_sign": {"agree": 4, "disagree": 0}, "on_each_pair's_order": {"agree": 0, "disagree": 0, "too_close_to_tell": 6}, "mean_difference": -10.8, "mean_absolute_difference_as_percent_of_the_mean_size": 5.6, "mean_absolute_difference_in_changes_between_members_as_percent_of_their_mean_size": null}, "RPBE against r²SCAN+rVV10": {"on_each_member's_sign": {"agree": 4, "disagree": 0}, "on_each_pair's_order": {"agree": 0, "disagree": 0, "too_close_to_tell": 6}, "mean_difference": -49.3, "mean_absolute_difference_as_percent_of_the_mean_size": 25.6, "mean_absolute_difference_in_changes_between_members_as_percent_of_their_mean_size": null}, "LDA against r²SCAN+rVV10": {"on_each_member's_sign": {"agree": 4, "disagree": 0}, "on_each_pair's_order": {"agree": 0, "disagree": 0, "too_close_to_tell": 6}, "mean_difference": 1.02, "mean_absolute_difference_as_percent_of_the_mean_size": 0.5, "mean_absolute_difference_in_changes_between_members_as_percent_of_their_mean_size": null}}}, {"quantity": "the step's dipole, in debye for each period", "methods_and_checks": ["Single points in VASP on PBEsol's structures, each stretched to the method's own bulk lattice, at 0 K and with no reconstruction. The slabs are about 18 Å thick, with 0.3 eV of smearing. The method missed our check against 13 measured step energies: r²SCAN+rVV10 was within 20% on Cu, Ag, Pt and Pb, but far off on TiN(111) and Nb(110). Its dipoles were 28% and 76% under two measured ones."], "members": [{"member": "5.7 Å, on (112)", "PBEsol": 0.127, "RPBE": 0.115, "LDA": 0.121}, {"member": "7.8 Å, on (335)", "r²SCAN+rVV10": 0.119, "PBEsol": 0.129, "RPBE": 0.116, "LDA": 0.124}, {"member": "9.9 Å, on (223)", "r²SCAN+rVV10": 0.127, "PBEsol": 0.133, "RPBE": 0.12}, {"member": "12.0 Å, on (557)", "PBEsol": 0.135, "RPBE": 0.123}], "agreement": {"margin": 0.02, "all methods": {"on_each_member's_sign": {"agree": 4, "disagree": 0}, "on_each_pair's_order": {"agree": 0, "disagree": 0, "too_close_to_tell": 6}}, "RPBE against PBEsol": {"on_each_member's_sign": {"agree": 4, "disagree": 0}, "on_each_pair's_order": {"agree": 0, "disagree": 0, "too_close_to_tell": 6}, "mean_difference": -0.0125, "mean_absolute_difference_as_percent_of_the_mean_size": 9.5, "mean_absolute_difference_in_changes_between_members_as_percent_of_their_mean_size": null}, "LDA against PBEsol": {"on_each_member's_sign": {"agree": 2, "disagree": 0}, "on_each_pair's_order": {"agree": 0, "disagree": 0, "too_close_to_tell": 1}, "mean_difference": -0.0055, "mean_absolute_difference_as_percent_of_the_mean_size": 4.3, "mean_absolute_difference_in_changes_between_members_as_percent_of_their_mean_size": null}, "r²SCAN+rVV10 against PBEsol": {"on_each_member's_sign": {"agree": 2, "disagree": 0}, "on_each_pair's_order": {"agree": 0, "disagree": 0, "too_close_to_tell": 1}, "mean_difference": -0.008, "mean_absolute_difference_as_percent_of_the_mean_size": 6.1, "mean_absolute_difference_in_changes_between_members_as_percent_of_their_mean_size": null}}}]}